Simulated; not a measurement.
{"material": "amorphous Ta₅₄Te₄₆ oxide", "family": "optical oxide films and glasses", "design": {"base": "Ta", "second": "Te", "second_percent": 46, "third": null, "third_percent": 0, "fourth": null, "fourth_percent": 0}, "nominal_atomic_percent": {"O": 69.42, "Ta": 16.51, "Te": 14.07}, "method": "One cell of this glass, which learned potentials quenched from the melt and DFT then relaxed. One cell's values scatter about the glass's. Springs kept the hot anions from pairing. So fast a quench leaves more disorder than a real glass has, and the composition may really crystallise or unmix. VASP then calculated the cells in r²SCAN+rVV10 at one k-point, without spin. A cell counts as relaxed if no force is over 0.15 eV/Å. A learned potential proposes how the ions follow a strain or a field, and directions in which it slides are pinned. That can leave one cell's modulus a fifth too high. The moduli are Voigt's averages, an upper bound. Neighbours are counted within 1.32 times the cation's usual distance to its three nearest anions, and their means are over the cations. The mean bond length averages each kind of bond's median. The formation energy is from the elements' crystals and molecules, whose runs had their own cutoff and k-meshes, with no correction. The electrons' responses are plain r²SCAN's. The spectrum is of independent electrons on a finer mesh, with the empty bands raised by HSE06's shift. Tauc's line is fitted where α is 30,000 to 200,000 per cm, and no gap is given where it ends well below the cells' lowest transitions. The index is at 633 nm, from ε∞ in a finite field, with that spectrum's dispersion.", "check_against_measurements": {"summary": "Against measurements on dense films and bulk glasses of oxides and oxynitrides, this method's mean error, and its root-mean-square error in a change, were: density 1% low and 5% (45 cases); Young's modulus 18% low and 21% (29 cases); index 1% high and 3% (34 cases); dielectric constant κ 3% low and 37% (76 cases); Tauc gap 13% low and 23% (31 cases, and 1 with no value). Over amorphous materials of all sorts, they were 1% high and 2% for 50 bond lengths, and 1% high and 13% for 53 coordination numbers. No formation energy or thermal conductivity was compared.", "properties": {"density": {"bar": "met", "least_change_taken_as_resolved": "12%"}, "Young's modulus": {"bar": "missed, with an error in a change of 21% (23% among films), against a bar of 11% and 64% for predicting no change", "least_change_taken_as_resolved": "26%"}, "refractive index": {"bar": "missed, with an error in a change of 4.1% among films, against a bar of 3.5% and 19% for predicting no change", "least_change_taken_as_resolved": "7%"}, "dielectric constant κ": {"bar": "missed, with an error in a change of 37% (45% among films), against a bar of 15% and 90% for predicting no change", "least_change_taken_as_resolved": "57%"}, "Tauc gap": {"bar": "missed, with an error in a change of 23%, against a bar of 9% and 39% for predicting no change", "least_change_taken_as_resolved": "26%"}, "mean bond length": {"bar": "missed, with an error in a change of 2.7% among films, against a bar of 2% and 22% for predicting no change", "least_change_taken_as_resolved": "4%"}, "mean coordination number": {"bar": "missed, with an error in a change of 13% (15% among films), against a bar of 10% and 69% for predicting no change", "least_change_taken_as_resolved": "17%"}}}, "atoms_in_the_cell": {"O": 68, "Ta": 16, "Te": 14}, "density_g_per_cm3": 6.397, "youngs_modulus_gpa": 70.813, "mean_coordination": 4.767, "mean_bond_length_angstrom": 1.94, "formation_energy_ev_per_atom": -2.188, "static_dielectric_constant": 21.865, "refractive_index": 2.101, "tauc_gap_ev": 4.111, "bulk_modulus_gpa": 52.452, "shear_modulus_gpa": 27.77, "electronic_dielectric_constant": 4.202, "hse06_gap_between_levels_at_gamma_ev": 4.025, "failures": [], "structure_from_the_learned_potential": {"cubic_cell_side_angstrom": 11.384, "positions_angstrom": {"O": [[0.966, 0.993, 6.895], [9.234, 5.316, 10.461], [3.446, 0.918, 2.581], [6.67, 5.854, 8.9], [9.591, 8.485, 5.183], [0.361, 3.702, 7.328], [5.886, 2.178, 1.401], [2.496, 4.821, 10.558], [9.943, 9.908, 9.87], [5.381, 10.593, 3.505], [0.459, 7.561, 6.249], [0.609, 9.528, 1.599], [4.549, 3.307, 5.881], [4.036, 0.747, 5.311], [5.036, 7.05, 1.959], [8.242, 6.75, 6.997], [0.812, 8.595, 10.537], [11.048, 3.812, 0.573], [0.438, 6.139, 10.959], [11.086, 10.189, 6.469], [7.765, 0.137, 8.87], [7.791, 10.361, 5.048], [2.722, 10.987, 9.836], [8.505, 3.802, 7.934], [5.911, 2.219, 8.541], [6.527, 4.342, 3.192], [7.455, 3.362, 10.802], [9.388, 1.139, 6.63], [5.94, 11.329, 6.914], [7.306, 8.863, 2.551], [10.366, 5.944, 8.042], [11.3, 1.691, 2.239], [5.21, 0.086, 10.185], [10.027, 0.157, 3.979], [1.08, 1.367, 11.255], [1.566, 6.398, 8.439], [9.903, 7.653, 0.637], [3.443, 1.508, 7.831], [5.782, 4.999, 0.813], [2.113, 5.133, 5.968], [3.087, 8.327, 9.385], [8.403, 9.657, 7.49], [10.634, 5.374, 5.34], [3.904, 7.084, 6.903], [10.908, 5.834, 2.535], [4.229, 5.739, 4.391], [5.922, 5.527, 6.443], [7.079, 1.964, 6.132], [1.549, 11.144, 4.371], [3.081, 9.389, 2.708], [0.099, 2.273, 4.922], [4.779, 8.856, 0.008], [2.484, 7.453, 0.766], [7.623, 9.837, 0.006], [6.417, 7.935, 5.305], [8.67, 2.425, 1.887], [7.727, 0.114, 2.443], [3.751, 4.5, 8.134], [4.288, 6.395, 10.424], [9.979, 10.955, 0.928], [3.387, 9.285, 5.358], [6.164, 9.148, 9.184], [4.155, 9.823, 7.723], [3.462, 2.385, 10.361], [8.608, 5.095, 1.528], [3.867, 3.73, 2.488], [8.451, 6.716, 3.77], [8.484, 7.66, 9.452]], "Ta": [[7.76, 11.261, 6.664], [9.562, 0.773, 2.237], [8.572, 5.716, 8.78], [8.081, 9.477, 9.611], [5.011, 5.271, 2.769], [7.852, 8.471, 4.351], [10.34, 5.688, 0.59], [3.548, 10.651, 4.095], [10.723, 9.23, 0.105], [4.927, 1.624, 6.779], [0.052, 0.248, 5.276], [0.493, 5.745, 6.939], [7.353, 3.687, 1.178], [4.443, 9.788, 9.649], [4.043, 5.126, 6.245], [2.103, 6.802, 10.277]], "Te": [[1.471, 2.697, 6.187], [2.822, 8.63, 7.126], [8.723, 2.937, 6.295], [6.686, 1.299, 9.982], [5.7, 7.054, 0.145], [1.065, 2.719, 1.186], [6.383, 7.164, 7.267], [4.206, 4.219, 9.954], [10.26, 8.531, 6.937], [2.389, 9.331, 0.963], [9.599, 5.207, 3.741], [2.127, 1.331, 9.475], [6.417, 10.36, 1.763], [4.843, 2.102, 2.991]]}}, "structure_relaxed_by_dft": {"cubic_cell_side_angstrom": 11.441, "positions_angstrom": {"O": [[0.952, 1.034, 6.877], [9.302, 5.362, 10.514], [3.604, 0.846, 2.608], [6.684, 5.9, 8.937], [9.647, 8.534, 5.23], [0.331, 3.733, 7.313], [5.93, 2.204, 1.397], [2.516, 4.846, 10.589], [9.959, 9.983, 9.935], [5.448, 10.511, 3.542], [0.451, 7.614, 6.317], [0.62, 9.56, 1.55], [4.539, 3.324, 5.929], [4.113, 0.734, 5.323], [5.003, 7.072, 1.963], [8.259, 6.755, 7.042], [0.752, 8.565, 10.512], [11.048, 3.807, 0.553], [0.483, 6.145, 11.109], [11.129, 10.265, 6.463], [7.773, 0.139, 8.943], [7.862, 10.424, 5.115], [2.758, 11.069, 9.9], [8.516, 3.827, 8.023], [5.918, 2.2, 8.595], [6.547, 4.344, 3.208], [7.473, 3.418, 10.833], [9.379, 1.205, 6.727], [5.977, 11.391, 6.964], [7.391, 8.897, 2.542], [10.387, 5.969, 8.071], [11.37, 1.696, 2.196], [5.249, 0.078, 10.244], [10.103, 0.189, 3.974], [1.092, 1.435, 11.26], [1.541, 6.425, 8.507], [9.964, 7.674, 0.625], [3.457, 1.479, 7.859], [5.798, 5.025, 0.834], [2.12, 5.191, 6.036], [3.094, 8.378, 9.438], [8.433, 9.711, 7.569], [10.718, 5.445, 5.346], [3.91, 7.122, 6.94], [10.939, 5.826, 2.558], [4.249, 5.728, 4.41], [5.941, 5.56, 6.464], [7.077, 2.0, 6.185], [1.616, 11.214, 4.379], [3.049, 9.422, 2.757], [0.088, 2.284, 4.903], [4.786, 8.899, 0.017], [2.49, 7.555, 0.741], [7.647, 9.899, 0.023], [6.491, 7.979, 5.33], [8.71, 2.409, 1.812], [7.778, 0.096, 2.461], [3.791, 4.534, 8.182], [4.299, 6.435, 10.488], [10.032, 10.982, 0.936], [3.43, 9.337, 5.42], [6.19, 9.174, 9.265], [4.194, 9.85, 7.784], [3.472, 2.418, 10.36], [8.638, 5.118, 1.531], [3.914, 3.68, 2.539], [8.534, 6.786, 3.792], [8.518, 7.702, 9.503]], "Ta": [[7.803, 11.332, 6.744], [9.622, 0.775, 2.213], [8.597, 5.762, 8.846], [8.106, 9.522, 9.66], [5.027, 5.264, 2.771], [7.907, 8.552, 4.376], [10.383, 5.716, 0.613], [3.645, 10.68, 4.126], [10.785, 9.247, 0.068], [4.954, 1.632, 6.813], [0.092, 0.242, 5.246], [0.478, 5.78, 7.0], [7.396, 3.706, 1.162], [4.463, 9.834, 9.709], [4.047, 5.158, 6.269], [2.102, 6.836, 10.334]], "Te": [[1.434, 2.733, 6.172], [2.86, 8.675, 7.171], [8.708, 2.977, 6.383], [6.693, 1.307, 10.042], [5.681, 7.095, 0.17], [1.034, 2.764, 1.144], [6.416, 7.174, 7.297], [4.222, 4.249, 9.99], [10.338, 8.603, 6.957], [2.424, 9.414, 1.008], [9.642, 5.262, 3.799], [2.157, 1.338, 9.492], [6.503, 10.379, 1.757], [4.944, 2.091, 3.006]]}}, "run_times": ["melt and quench on the learned potential PET-MAD-S 1.6 (with VASP's single points, to correct its pressure), 6 runs (98 to 102 atoms): 7,893 to 13,219 s each on 4 vCPUs (AMD EPYC).", "r²SCAN+rVV10 relaxation in VASP, 6 runs (98 to 102 atoms): 447 to 3,030 s each on 16 vCPUs (AMD EPYC, Intel Xeon).", "r²SCAN response to a field in VASP, 4 runs (98 atoms): 1,472 to 3,178 s each on 16 vCPUs (AMD EPYC, Intel Xeon).", "r²SCAN+rVV10 force constants in VASP, 4 runs (98 atoms): 429 to 868 s each on 16 vCPUs (AMD EPYC).", "r²SCAN+rVV10 elastic constants in VASP, 6 runs (98 to 102 atoms): 979 to 2,242 s each on 16 vCPUs (AMD EPYC).", "HSE06 levels in VASP, 4 runs (98 atoms): 263 to 427 s each on 16 vCPUs (AMD EPYC, Intel Xeon).", "r²SCAN optical spectrum in VASP, 4 runs (98 atoms): 361 to 1,068 s each on 16 vCPUs (AMD EPYC, Intel Xeon).", "r²SCAN response to a field in VASP (again, by damped steps, as the Born charges had missed their sum rule) (98 atoms): 4,569 s on 16 vCPUs (AMD EPYC)."]}